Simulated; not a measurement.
{"formula": "Sr5(PO4)3Br", "space_group": "P6_3/m", "property": "elastic stiffness", "method": {"name": "r²SCAN, from the stresses under strains of about 1% with the atoms relaxed, at 0 K", "program": "dft", "known_error": "In our tests of r²SCAN on semiconductors and insulators without moments, the bulk modulus was typically 6% from the measured one (167 crystals), and the shear modulus 4%, mostly too high (57)."}, "notes": ["The constants are the independent ones, in Voigt's notation, with x along a and y in the plane of a and b.", "The first three moduli are a polycrystal's, as Hill's means of Reuss's and Voigt's bounds, and they give the sound speeds and the Debye temperature. The hydrostatic bulk modulus is a single crystal's, in the limit of zero pressure. The minimum conductivity is Cahill's estimate of what vibrations alone would carry in the same solid fully disordered, at high temperature, and isn't the crystal's.", "An elastically stable crystal can still have unstable vibrations.", "The remaining notes are on the crystal's structure and ground state.", "The gap in r²SCAN is typically 20 to 30% too narrow, by our tests."], "values": {"bulk_modulus_GPa": 72.4, "shear_modulus_GPa": 39.7, "young_modulus_GPa": 101, "poisson_ratio": 0.27, "elastically_stable": true, "elastic_constants_GPa": {"C11": 112, "C12": 33.7, "C13": 55.2, "C33": 159, "C44": 40.4}, "density_g_per_cm3": 4.28, "hydrostatic_bulk_modulus_GPa": 70.3, "bulk_modulus_bounds_GPa": [70.3, 74.6], "shear_modulus_bounds_GPa": [39.4, 39.9], "universal_anisotropy_index": 0.13, "bulk_over_shear_modulus": 1.83, "young_moduli_along_x_y_z_GPa": [90.6, 90.6, 117], "linear_compressibilities_along_x_y_z_per_TPa": [6.07, 6.07, 2.08], "longitudinal_sound_speed_km_per_s": 5.41, "transverse_sound_speed_km_per_s": 3.04, "mean_sound_speed_km_per_s": 3.39, "debye_temperature_K": 410, "minimum_lattice_thermal_conductivity_W_per_m_K": 1.1}, "structure": {"cell": {"a": 9.993, "c": 7.205}, "sites": [["Sr", "4f", "1/3", "2/3", 0.0019], ["Sr", "6h", 0.0066, 0.2633, 0.25], ["P", "6h", 0.4098, 0.3724, 0.25], ["O", "6h", 0.1394, 0.6564, 0.25], ["O", "6h", 0.5354, 0.1244, 0.25], ["O", "12i", 0.0909, 0.3595, 0.5762], ["Br", "2b", 0, 0, 0]], "relaxed_in": "r²SCAN", "starting_structure": "a measured one from the Crystallography Open Database"}, "ground_state": {"method": "r²SCAN", "program": "dft", "energy_above_hull_meV_per_atom": 0, "magnetic_order": "none"}, "run_times": {"this_property": ["r²SCAN relaxation in a fixed cell for the elastic constants, 5 runs (42 atoms, 36 k-points): from 15 s (2 steps) to 54 s (5 steps) on 16 vCPUs (AMD EPYC), summing to 2.8 min."]}}